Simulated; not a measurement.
{"formula": "Li2YScS4", "space_group": "P2/m", "property": "Bader charges", "method": {"name": "r²SCAN, with Bader's analysis of the density", "program": "our DFT code", "known_error": "In our tests on over 100 crystals, our DFT code's and VASP's mean charges of an element differed by 0.01 e in the median, and by about 0.3 e at most, in perchlorates, where our DFT code's match a calculation with all the electrons."}, "notes": ["A Bader charge is not an oxidation state: in a salt it's usually smaller, and in an alloy it also counts how the atoms share the space.", "Our own script averages the atoms' charges, and gives any maximum of the density on a bond between two like atoms of a non-metal or metalloid to those atoms.", "The remaining notes are on the crystal's structure and ground state.", "The gap in r²SCAN is typically 20 to 30% too narrow, by our tests."], "values": {"mean_charges_e": {"Li": 0.91, "Y": 2.01, "Sc": 1.89, "S": -1.43}, "mean_basin_volumes_Å3": {"Li": 3.8, "Y": 13.8, "Sc": 10.2, "S": 30.5}}, "structure": {"cell": {"a": 6.509, "b": 3.802, "c": 6.589, "beta": 109.71}, "sites": [["Li", "1a", 0, 0, 0], ["Li", "1f", 0, 0.5, 0.5], ["Y", "1e", 0.5, 0.5, 0], ["Sc", "1g", 0.5, 0, 0.5], ["S", "2m", 0.2524, 0, 0.7389], ["S", "2n", 0.2584, 0.5, 0.2638]], "relaxed_in": "r²SCAN", "starting_structure": "a calculated one from the Alexandria database"}, "ground_state": {"method": "r²SCAN", "program": "our DFT code", "energy_above_hull_meV_per_atom": 13, "magnetic_order": "none"}, "run_times": {"this_property": ["Our DFT code, r²SCAN single point with Bader charges (8 atoms, 250 k-points): 12 s on 4 vCPUs (Intel Xeon)."]}}